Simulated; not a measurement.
{"formula": "Cr2V4Se9", "space_group": "C2/c", "property": "magnetic ground state among collinear orders", "method": {"name": "r²SCAN", "program": "dft", "known_error": "On metals of V to Ni other than oxides and halides in our tests, it told rightly whether a magnet has a net moment or is an antiferromagnet in 82 of 96, made strong magnets' net moments 14% too large on average, and gave moments to 13 of 22 that have no magnetic order. Its competing phases and elements may have used any of our builds. Put on one zero, their energies agreed within 0.13 meV per atom in nine of ten, but about one magnetic run in fifty ended in another state."}, "notes": ["The moments are spins alone, and a site's is that within a sphere whose radius is about 0.4 of its atom's shortest bond.", "A label such as V1 counts that element's sites, in the structure's order.", "The polarisation is averaged over about 0.1 eV.", "Moments that are too large can reverse the polarisation's sign, as they do in iron.", "In our tests r²SCAN made most magnetic metals' net moments too large, a few by over half. A weak moment can be several times too large, and even a large one may not be real.", "Without a U, r²SCAN can turn an insulating sulfide or selenide with moments into a metal, as r²SCAN did GaV₄S₈ in our tests, though most such metals had no gap in HSE06 either."], "caution": "Some of these results are doubtful; see the notes after them.", "structure": {"cell": {"a": 10.94, "b": 6.489, "c": 16.976, "beta": 90.66}, "sites": [["Cr", "8f", 0.0015, 0.0032, 0.157], ["V", "8f", 0.156, 0.4976, 0.5046], ["V", "8f", 0.1695, 0.4979, 0.3259], ["Se", "4e", 0, 0.3124, 0.25], ["Se", "8f", 0.003, 0.3425, 0.9101], ["Se", "8f", 0.1598, 0.1563, 0.753], ["Se", "8f", 0.1689, 0.1804, 0.4172], ["Se", "8f", 0.1735, 0.1601, 0.0803]], "relaxed_in": "r²SCAN", "starting_structure": "a calculated one from the Alexandria database"}, "values": {"magnetic_order": "ferromagnetic", "kind_of_order_is_decided_in_this_method": true, "net_moment_μB_per_formula_unit": 14.0, "magnetisation_T": 0.54, "site_moments_μB": {"Cr": 3.01, "V1": 1.9, "V2": 1.94, "Se1": -0.16, "Se2": -0.16, "Se3": -0.17, "Se4": -0.14, "Se5": -0.15}, "spin_polarisation_at_fermi_level_percent": 99, "list_of_orders": [{"order": "parallel spins", "energy_meV_per_magnetic_atom": 0}, {"order": "spins opposed in none of the V1–V2 pairs at 3.04 Å, none of the Cr–Cr pairs at 3.16 Å, all of the Cr–V2 pairs at 3.61 Å, none at 3.73 Å, none of the Cr–V1 pairs at 4.60 Å, half of the Cr–V2 pairs at 4.66 Å and all of the Cr–V1 pairs at 4.67 Å", "energy_meV_per_magnetic_atom": 50}, {"order": "spins opposed in none of the V1–V2 pairs at 3.04 Å, all of the Cr–Cr pairs at 3.16 Å, all of the Cr–V2 pairs at 3.61 Å, none at 3.73 Å, none of the Cr–V1 pairs at 4.60 Å, half of the Cr–V2 pairs at 4.66 Å and all of the Cr–V1 pairs at 4.67 Å", "energy_meV_per_magnetic_atom": 51}, {"order": "Cr opposed to V (spins opposed in none of the V1–V2 pairs at 3.04 Å, none of the Cr–Cr pairs at 3.16 Å, all of the Cr–V2 pairs at 3.61 Å, all at 3.73 Å, all of the Cr–V1 pairs at 4.60 Å, all of the Cr–V2 pairs at 4.66 Å and all of the Cr–V1 pairs at 4.67 Å)", "energy_meV_per_magnetic_atom": 65}, {"order": "spins opposed in all of the V1–V2 pairs at 3.04 Å, none of the Cr–Cr pairs at 3.16 Å, none of the Cr–V2 pairs at 3.61 Å, none at 3.73 Å, all of the Cr–V1 pairs at 4.60 Å, none of the Cr–V2 pairs at 4.66 Å and all of the Cr–V1 pairs at 4.67 Å", "energy_meV_per_magnetic_atom": 86}]}, "ground_state": {"method": "r²SCAN", "program": "dft", "energy_above_hull_meV_per_atom": 44}, "notes_on_the_results": {"notes": ["By their coarse meshes of k-points, the list's energies can be several meV off.", "This is the lowest state found from 33 collinear starts. The list's distances and energies, per Cr or V atom, are from rougher runs with fewer k-points, on the structure relaxed from parallel spins. With the two compared states relaxed and with the full k-points, the best other state (spins opposed in none of the V1–V2 pairs at 3.04 Å, all of Cr–Cr at 3.16 Å, all of Cr–V2 at 3.61 Å, none at 3.73 Å, none of Cr–V1 at 4.60 Å, half of Cr–V2 at 4.66 Å and all of Cr–V1 at 4.67 Å) lies 43 meV per Cr or V atom higher. The list leaves out further states, from +54 up.", "The minority spin has a gap of 0.88 eV, with the Fermi level within 0.05 eV of its lower edge."]}}